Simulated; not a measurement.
{"formula": "Ni3Fe4(PO4)6", "space_group": "P-1", "property": "band gap and magnetic moments under pressure", "method": {"name": "r²SCAN+U (U = 2.4 eV on Ni and 2.5 eV on Fe), from cells of slightly less and more volume with the shape and atoms relaxed, at 0 K", "program": "dft", "known_error": "In our tests of r²SCAN on nine mostly stiff crystals without moments, the gap's dE/d ln V was on average 1.0 eV from the measured one and its dE/dP 7 meV per GPa, though a soft crystal's error per GPa can be many times that, and those tests say nothing of a magnet's slopes."}, "notes": ["The remaining notes are on the crystal's structure and ground state.", "In our tests on oxides, the gap in r²SCAN with a U missed measured ones by 0.5 eV on average, and was about as often too wide as too narrow.", "r²SCAN+U can choose the wrong magnetic order, or give one to a crystal that really has none."], "caution": "Some of these results are doubtful; see the notes after them.", "values": {"gap_slope_with_pressure_meV_per_GPa": null, "gap_slope_with_log_volume_eV": null, "least_direct_gap_slope_with_log_volume_eV": null, "log_moment_slope_with_log_volume": 0.04, "hydrostatic_bulk_modulus_GPa": 115}, "structure": {"cell": {"a": 6.327, "b": 7.929, "c": 9.201, "alpha": 104.43, "beta": 108.68, "gamma": 101.24}, "sites": [["Ni", "1a", 0, 0, 0], ["Ni", "2i", 0.2663, 0.8023, 0.2738], ["Fe", "2i", 0.0489, 0.7252, 0.5256], ["Fe", "2i", 0.3902, 0.4521, 0.1202], ["P", "2i", 0.0909, 0.5951, 0.8342], ["P", "2i", 0.2355, 0.1458, 0.7758], ["P", "2i", 0.3974, 0.2254, 0.375], ["O", "2i", 0.022, 0.1907, 0.6692], ["O", "2i", 0.0614, 0.552, 0.6534], ["O", "2i", 0.1177, 0.7876, 0.9246], ["O", "2i", 0.1269, 0.5331, 0.1624], ["O", "2i", 0.2138, 0.9467, 0.7096], ["O", "2i", 0.2347, 0.1939, 0.9508], ["O", "2i", 0.2468, 0.2697, 0.4695], ["O", "2i", 0.2733, 0.0395, 0.2367], ["O", "2i", 0.3066, 0.5338, 0.914], ["O", "2i", 0.3684, 0.7736, 0.5002], ["O", "2i", 0.4541, 0.3695, 0.2982], ["O", "2i", 0.4631, 0.2628, 0.778]], "relaxed_in": "r²SCAN+U (U = 2.4 eV on Ni and 2.5 eV on Fe)", "starting_structure": "a measured one from the Crystallography Open Database"}, "ground_state": {"method": "r²SCAN+U", "program": "dft", "energy_above_hull_meV_per_atom": 0, "band_gap_eV": 2.43, "magnetic_order": "antiferromagnetic"}, "notes_on_the_results": {"notes": ["With 2% less and more volume (steps of 0.02 in ln V), and the shape and atoms relaxed, in the same magnetic order, the pressure changes by +2.37 and −2.24 GPa, which is a bulk modulus of 115 GPa. Each 1% of volume changes a by 0.21%, b by 0.29% and c by 0.41%, and the angles too.", "The r²SCAN+U gap changes by +3 meV when squeezed and by −20 meV when stretched. Those make no single slope. The squeezed side alone gives a dE/d ln V of −0.17 eV and the stretched side −1.02, and neither counts as a result.", "The least direct gap changes by +2 meV when squeezed and by −19 meV when stretched. Those make no single slope. The squeezed side alone gives a dE/d ln V of −0.12 eV and the stretched side −0.97, and neither counts as a result.", "The integral of the spin density's size, which is 0.68 μB per atom, changes by −0.08% when squeezed and by +0.09% when stretched, so d ln m/d ln V is 0.04."]}, "run_times": {"this_property": ["r²SCAN+U relaxation in a fixed cell, 11 runs (74 atoms, 48 k-points, spin-polarised): from 1.8 min (2 steps) to 5.1 min (5 steps) on 16 vCPUs (AMD EPYC), summing to 46 min.", "r²SCAN+U single point with band energies, 3 runs (74 atoms, 48 k-points, spin-polarised): from 1.9 min to 4.0 min (both of those: bands at 29 k-points) on 16 vCPUs, summing to 9.1 min.", "Together these used 15 vCPU-hours."]}}